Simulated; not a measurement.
{"formula": "BeSnP2", "space_group": "I-42d", "property": "Mössbauer parameters", "of": {"nucleus": "119Sn"}, "method": {"name": "r²SCAN", "program": "dft", "known_error": "In our tests its isomer shifts missed 27 measured ones by 0.12 mm/s on average, and its splittings were typically a quarter off, and too large for tin(II)."}, "notes": ["The parameters are for atoms at rest. The splitting has the sign of eQVzz, for the excited nucleus's tabulated quadrupole moment Q of −132 mb (Stone, IAEA, INDC(NDS)-0833, 2021).", "The isomer shift is against CaSnO₃ or SnO₂, from the density at the nucleus by a straight line that is fitted to measured shifts. How well it ranks similar crystals hasn't been tested.", "Spin–orbit coupling is left out, which can move the gradients at and beside Sn. In our tests it moved some heavy elements' by next to nothing, and Bi's in Bi₂Se₃ by over half.", "The remaining notes are on the crystal's structure and ground state.", "The gap in r²SCAN is typically 20 to 30% too narrow, by our tests."], "values": {"sites": {"Sn": {"isomer_shift_mm_per_s": 1.63, "quadrupole_splitting_mm_per_s": -0.12, "Vzz_1e21_V_per_m2": 1.45, "asymmetry": 0, "Vzz_axis": "along c"}}}, "structure": {"cell": {"a": 5.407, "c": 10.874}, "sites": [["Be", "4a", 0, 0, 0], ["Sn", "4b", 0, 0, 0.5], ["P", "8d", 0.1987, 0.25, 0.125]], "relaxed_in": "r²SCAN", "starting_structure": "a calculated one from the Materials Project"}, "ground_state": {"method": "r²SCAN", "program": "dft", "energy_above_hull_meV_per_atom": 5, "magnetic_order": "none"}, "notes_on_the_results": {"notes": ["By Löwdin's projections, Sn's valence shell holds 1.26 s and 2.20 p electrons, of which the p orbital along the axis of Vzz holds 0.73 electrons, and the two across it 0.73 each on average. These counts move charge from anions to cations, so they compare only between sites with like neighbours, and to about 0.03 electron. So small an imbalance says little about the gradient. In a few test crystals an s electron was worth about +3.6 mm/s of shift, and a p electron −0.4."]}, "run_times": {"this_property": ["r²SCAN single point with electric field gradients (8 atoms, 245 k-points): 3 s on 4 vCPUs (AMD EPYC).", "r²SCAN single point (8 atoms, 245 k-points): 4 s on 4 vCPUs (AMD EPYC).", "Together these used 28 vCPU-seconds."]}}